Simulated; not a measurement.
{"formula": "BaSiO3", "space_group": "P2_12_12_1", "property": "lattice thermal conductivity", "of": {"temperature_K": 300}, "method": {"name": "the phonons' Boltzmann equation with three-phonon, four-phonon and isotope scattering, and wave-like tunnelling between branches, on forces from r²SCAN", "program": "The DFT code, and phono3py 4.13, with our own scripts for the force constants, the four-phonon rates and the isotopes' scattering", "known_error": "In our test of r²SCAN near 300 K on 7 crystals with such strongly damped phonons, it was typically a factor of 1.4 from the measured value, and mostly too low. Our first tests had four-phonon rates from the quartic constants alone. With this record's method, on r²SCAN's or r²SCAN+rVV10's forces from the DFT code, 68 crystals' conductivities near 300 K lay a median of 12% above their measured values, and missed them by a factor of 1.3 on average. Most of those have no molecular ion."}, "notes": ["The crystal is taken as perfectly ordered, and any mixing of its elements on one kind of site, as in a solid solution, would usually lower the conductivity, and greatly if their masses differ widely.", "The conductivity is a mean over directions, for the perfect lattice as it is at 0 K, whether or not that survives to this temperature.", "The force constants were fitted to the forces in 70 randomly displaced supercells, with Born charges found by perturbation theory with r²SCAN.", "The strongest bonds set the cubic forces' share, which says little of a loosely held atom.", "The carriers' medians are weighted by the heat that each mode carries, and that of the free path needn't be the product of the other two. These medians follow whichever modes still carry the heat, so more scattering can raise them.", "The carriers' speed along a direction is only its part that way, and the figures that name no direction are of the mean.", "Branches are counted from the lowest at each wavevector.", "The phonons' mesh has 297 wavevectors, and a listed mode's share of the heat is that of all its equivalent wavevectors together. The modes nearest Γ also stand for the longer waves that the mesh misses, so their shares, and those of the lowest frequencies, depend on the mesh.", "Tunnelling between branches is in the conductivity, and is left out of the shares of the heat and of the medians. Tunnelling isn't calculated again for any figure in grains, with one isotope or without four-phonon scattering.", "The grains' walls are taken to scatter every phonon.", "Wavevectors q are in the reciprocal axes of the conventional cell.", "The remaining notes are on the crystal's structure and ground state.", "A real form can lie above another if it is made at high pressure or temperature. DFT can also misrank two forms, as r²SCAN puts rutile above anatase, and hcp Co above bcc.", "The gap in r²SCAN is typically 20 to 30% too narrow, by our tests."], "caution": "Some of these results are doubtful; see the notes after them.", "values": {"conductivity_W_per_m_K": 1.5, "conductivity_by_axis_W_per_m_K": {"a": 2.8, "b": 0.91, "c": 0.92}, "isotopically_pure_conductivity_W_per_m_K": 1.6, "conductivity_in_100_nm_grains_W_per_m_K": 1.3, "lattice_thermal_diffusivity_mm2_per_s": 0.84, "isochoric_heat_capacity_MJ_per_m3_K": 1.83, "heat_carriers": {"median_free_path_nm": null, "median_speed_km_per_s": 2.3, "median_lifetime_ps": null, "percent_of_heat_capacity_that_carries_half_the_heat": null}, "heat_carriers_along_the_best_direction": {"median_speed_km_per_s": 2.3, "median_lifetime_ps": null, "percent_of_heat_capacity_that_carries_half_the_heat": null}, "heat_carriers_along_the_worst_direction": {"median_speed_km_per_s": 1.6, "median_lifetime_ps": null, "percent_of_heat_capacity_that_carries_half_the_heat": null}, "frequency_below_which_heat_is_carried_cm-1": {"50%": 119, "90%": 645}, "percent_of_heat_by_frequency_cm-1": {"0 to 100": 49, "100 to 200": 6, "200 to 300": 4, "300 to 400": 3, "400 to 500": 18, "500 to 600": 6, "600 to 700": 9, "over 700": 4}, "percent_of_heat_by_branch": {"1": 15, "2": 16, "3": 7, "4": 2, "5": 3, "6": 1, "7 to 60": 55}, "modes_that_carry_the_most_heat": [{"branch": 2, "at": "q = (0, 0, 1/3)", "equivalent_wavevectors": 2, "frequency_cm-1": 23, "speed_km_per_s": 2.4, "lifetime_ps": null, "percent_of_heat": null}, {"branch": 3, "at": "q = (1/11, 0, 0)", "equivalent_wavevectors": 2, "frequency_cm-1": 36, "speed_km_per_s": 5.2, "lifetime_ps": null, "percent_of_heat": null}, {"branch": 1, "at": "q = (1/11, 0, 0)", "equivalent_wavevectors": 2, "frequency_cm-1": 18, "speed_km_per_s": 2.7, "lifetime_ps": null, "percent_of_heat": null}, {"branch": 2, "at": "q = (1/11, 0, 1/3)", "equivalent_wavevectors": 4, "frequency_cm-1": 30, "speed_km_per_s": 2.3, "lifetime_ps": null, "percent_of_heat": null}, {"branch": 1, "at": "q = (1/11, 1/9, 0)", "equivalent_wavevectors": 4, "frequency_cm-1": 22, "speed_km_per_s": 2.5, "lifetime_ps": null, "percent_of_heat": null}, {"branch": 1, "at": "q = (0, 1/9, 0)", "equivalent_wavevectors": 2, "frequency_cm-1": 13, "speed_km_per_s": 2.0, "lifetime_ps": null, "percent_of_heat": null}, {"branch": 1, "at": "q = (0, 0, 1/3)", "equivalent_wavevectors": 2, "frequency_cm-1": 18, "speed_km_per_s": 2.0, "lifetime_ps": null, "percent_of_heat": null}, {"branch": 1, "at": "q = (1/11, 0, 1/3)", "equivalent_wavevectors": 4, "frequency_cm-1": 28, "speed_km_per_s": 2.7, "lifetime_ps": null, "percent_of_heat": null}], "heat_capacity_weighted_anharmonic_linewidth_percent_of_frequency": 5.6, "cubic_forces_at_classical_thermal_displacements_percent_of_harmonic": 15, "four_phonon_percent_of_heat_carrying_phonons_scattering": 10, "tunnelling_percent_of_conductivity": 20}, "structure": {"cell": {"a": 4.589, "b": 5.617, "c": 12.473}, "sites": [["Ba", "4a", 0.2292, 0.1868, 0.1425], ["Si", "4a", 0.176, 0.8005, 0.9266], ["O", "4a", 0.177, 0.28, 0.5433], ["O", "4a", 0.2413, 0.0762, 0.9041], ["O", "4a", 0.2435, 0.6142, 0.8328]], "relaxed_in": "r²SCAN", "starting_structure": "a calculated one from the Materials Project"}, "ground_state": {"method": "r²SCAN", "program": "dft", "energy_above_hull_meV_per_atom": 15, "magnetic_order": "none"}, "notes_on_the_results": {"notes": ["The isotopes' scattering is by Tamura's formula, with each atom's density of modes from our own sum over 16,666 wavevectors, in place of phono3py's widths.", "The four-phonon rates are our own sum of the golden rule. Beside the quartic constants, their amplitude has the cubic ones in second order, which cancel much of the quartic term where stiff bonds swing.", "Resonances, which the three-phonon rates already count, are subtracted from the four-phonon ones, and a rate that then falls below zero is set to zero.", "The conductivity along c may not be converged, since the mesh of phonons has no more wavevectors along c than the coarser one that checks it.", "In a piezoelectric crystal single modes' lifetimes are sensitive to the dynamical quadrupoles, which are left out. So the listed modes have no lifetimes or shares of the heat, and only the speed is given for the carriers.", "The conductivity would be 11% higher without four-phonon scattering, and 2% lower in the relaxation-time approximation.", "Our own correction for the longest sound waves, which phono3py's mesh samples poorly, gives 10% of the conductivity.", "At 300 K its phonons are strongly damped. Heat then also shifts their frequencies, which is left out, and can change the value by a third or more.", "A separate calculation of its harmonic spectrum, by frozen waves, found no imaginary mode at its own wavevectors.", "The remaining notes are on the crystal's structure and ground state.", "The crystal lies 15 meV per atom above another structure of this formula, one from the Materials Project in space group C2/c."]}, "run_times": {"this_property": ["Drawing of randomly displaced supercells: 2 s on 4 vCPUs (Intel Xeon).", "r²SCAN single point, 52 runs: from 9 s (100 atoms, 2 k-points) to 39 s (100 atoms, 3 k-points) on 16 vCPUs, summing to 18 min.", "r²SCAN single point, 22 runs: from 16 s (60 atoms, 3 k-points) to 28 s (80 atoms, 2 k-points) on 4 vCPUs (AMD EPYC), summing to 7.8 min.", "r²SCAN DFPT permittivity and Born charges with their ground state (20 atoms, 32 k-points): 51 s on 16 vCPUs (AMD EPYC).", "phono3py and our own script, phonon Boltzmann transport with three-phonon scattering and randomly sampled four-phonon processes, after a fit of force constants to given forces (20 atoms, 297 three-phonon q-points): 12 min on 16 vCPUs (AMD EPYC).", "Together these used 8.9 vCPU-hours."]}}